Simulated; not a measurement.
{"formula": "Mn2Co3Zn3", "space_group": "Pmmm", "property": "plasma frequency and Fermi velocity", "method": {"name": "r²SCAN", "program": "The DFT code and BoltzTraP2 26.3.1", "known_error": "In our tests on 28 metals, its plasma frequencies missed the measured ones by 13% in the median and were mostly too high, most of all in the magnets Fe and FeSn, at 1.7 and 2.6 times the measured."}, "notes": ["BoltzTraP2 interpolated the bands from 2282 irreducible k-points. The sums over the Fermi surface are at 300 K, without spin–orbit coupling. The plasma frequency is Drude's, unscreened. All electrons are taken to have one mean free path λ, which isn't calculated. Correlations that make electrons heavier are left out.", "These are the figures of the magnetic order that is given, and can change much with that order.", "The remaining notes are on the crystal's structure and ground state.", "r²SCAN puts the magnetic metals Cr, Fe and Co too low in energy beside many of their compounds, so one that has been made can seem unstable, most of all where that element is among its competing phases.", "r²SCAN can give a metal moments that are too large, or that the real one lacks, and can choose the wrong order."], "structure": {"cell": {"a": 3.464, "b": 3.779, "c": 7.59}, "sites": [["Mn", "2q", 0, 0, 0.2455], ["Co", "1b", 0.5, 0, 0], ["Co", "1d", 0.5, 0, 0.5], ["Co", "1e", 0, 0.5, 0], ["Zn", "1g", 0, 0.5, 0.5], ["Zn", "2t", 0.5, 0.5, 0.2446]], "relaxed_in": "r²SCAN", "starting_structure": "a calculated one from the Alexandria database"}, "values": {"plasma_frequency_eV": 4.8, "rms_fermi_velocity_1e5_m_per_s": 6.21, "resistivity_times_mean_free_path_1e-16_ohm_m2": 15.4, "lowest_plasma_frequency_eV": 4.31, "highest_plasma_frequency_eV": 5.55, "resistivity_times_mean_free_path_along_best_axis_1e-16_ohm_m2": 11.6, "resistivity_times_mean_free_path_along_worst_axis_1e-16_ohm_m2": 18.6, "spin_polarisation_of_current_percent": 76}, "ground_state": {"method": "r²SCAN", "program": "dft", "energy_above_hull_meV_per_atom": 35, "magnetic_order": "ferromagnetic"}, "notes_on_the_results": {"notes": ["The plasma frequency is 5.55 eV along b, 4.44 along a and 4.31 along c, with a root mean square of 4.80.", "The resistivity times λ is 11.6 × 10⁻¹⁶ Ω m² along b, 18.2 along c and 18.6 along a, with a harmonic mean of 15.4.", "The mean plasma frequency is 4.51 eV for the majority spin and 1.65 eV for the minority spin, which add in squares. In these sums the two spins have 0.13 and 0.15 states per eV and atom, with root-mean-square velocities of 8.60 and 2.91 × 10⁵ m/s. With one relaxation time, the current's spin polarisation is 76%, in favour of the majority spin."]}, "run_times": {"this_property": ["r²SCAN single point with band energies, 12 runs (8 atoms, 880 k-points, spin-polarised): from 17 s (bands at 441 k-points) to 28 s (bands at 320 k-points) on 16 vCPUs (AMD EPYC), summing to 4.6 min.", "BoltzTraP2, band interpolation and Boltzmann transport, 4 runs (8 atoms, 15 bands): from 20 s (140 irreducible k-points) to 66 s (2,282 irreducible k-points) on 4 vCPUs (AMD EPYC), summing to 2.4 min.", "Together these used 83 vCPU-minutes."]}}